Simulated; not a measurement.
{"series": "ZrO2 with 2n Y on cation sites and n anion vacancies, in a cell of 32 formula units, as a (001) film at +2% strain", "what_changes": "the number n", "about": "These values are gathered from the members' own records, and the series may have further members that aren't given here. A pair of members is compared in the methods that have both. The methods disagree on it if two put it in opposite orders, each by more than any stated margin, and it's otherwise too close to tell if one is within that margin. Signs are counted likewise. A percentage is null where the mean size is within the margin. Agreement between methods doesn't show that they're right.", "quantities": [{"quantity": "the monoclinic (P2₁/c) phase's energy over that of the polar phase in the film's named orientation, in meV per formula unit", "methods_and_checks": ["DFT, from structures that the learned potential PET-MAD proposed. Each semilocal functional has its own relaxations, and any other method is a single point on those of r²SCAN+rVV10. A film is a bulk cell, strained from its own composition's stress-free polar phase. This phase takes its lowest orientation on that plane in r²SCAN+rVV10, while the polar one that it's set against isn't turned. The other methods mostly keep that orientation, which needn't be their lowest. The nearest checks against measurements follow, for r²SCAN+rVV10. The tetragonal phase's energy over the monoclinic's at 0 K, against the heats of that change in hot HfO2 and ZrO2: 28% too high on 2 values (mark 30%); the change is 98% off. This missed our marks. Whether the dopants with which one lab found a high remanent polarisation (Y, La, Sr, Ba, Nd, Sm and Er) favour polar over monoclinic HfO2, at 6.25%, more than those with a low one (Al, Ga, In, Mg, Co and Ni): 42 of 42 pairs go the right way. This met our marks. The order within either group wasn't tested. Which way HfO2's phases move with more Y, Sr, Ba, Mg or Ce, against experiment: 5 of 6 go the right way. This met our marks. The wrong one is Mg's."], "members": [{"member": "n = 0 (Zr32O64)", "r²SCAN+rVV10": -64.8, "r²SCAN": -81.5, "PBEsol": -83.5, "LDA": -71.6, "HSE06": -100.4, "RPA@r²SCAN": -81.3}, {"member": "n = 1 (Zr30Y2O63)", "r²SCAN+rVV10": -56.8, "r²SCAN": -73.1, "PBEsol": -74.2, "LDA": -61.9, "HSE06": -91.9}, {"member": "n = 2 (Zr28Y4O62)", "note": "Its own record lists a doubt. Of two searches for the stress-free polar phase, before any neutral vacancy was added, the less distorted cell was kept, which lay 15% of the way to another phase or variant. The other, at 28%, was 20 meV per formula unit lower in r²SCAN+rVV10.", "r²SCAN": -72.6, "PBEsol": -72.4, "LDA": -62.1, "HSE06": -87.5}]}, {"quantity": "the tetragonal (P4₂/nmc) phase's energy over that of the polar phase in the film's named orientation, in meV per formula unit", "methods_and_checks": ["DFT, from structures that the learned potential PET-MAD proposed. Each semilocal functional has its own relaxations, and any other method is a single point on those of r²SCAN+rVV10. A film is a bulk cell, strained from its own composition's stress-free polar phase. This phase takes its lowest orientation on that plane in r²SCAN+rVV10, while the polar one that it's set against isn't turned. The other methods mostly keep that orientation, which needn't be their lowest. The nearest checks against measurements follow, for r²SCAN+rVV10. The tetragonal phase's energy over the monoclinic's at 0 K, against the heats of that change in hot HfO2 and ZrO2: 28% too high on 2 values (mark 30%); the change is 98% off. This missed our marks. Whether the dopants with which one lab found a high remanent polarisation (Y, La, Sr, Ba, Nd, Sm and Er) favour polar over monoclinic HfO2, at 6.25%, more than those with a low one (Al, Ga, In, Mg, Co and Ni): 42 of 42 pairs go the right way. This met our marks. The order within either group wasn't tested. Which way HfO2's phases move with more Y, Sr, Ba, Mg or Ce, against experiment: 5 of 6 go the right way. This met our marks. The wrong one is Mg's."], "members": [{"member": "n = 0 (Zr32O64)", "note": "Its own record lists a doubt. The cell that is listed as tetragonal is so only on average. It has distorted with the cell's own period, and only 0% of the Hf and Zr that could have eight bonds keep them. An undistorted tetragonal phase would lie higher. In PBEsol, the tetragonal phase distorted past our own limits for counting it as that phase. The single point of the tetragonal phase gave no value in RPA.", "r²SCAN+rVV10": -13.9, "r²SCAN": -30.3, "LDA": -19.2, "HSE06": -47.5}, {"member": "n = 1 (Zr30Y2O63)", "note": "Its own record lists a doubt. The cell that is listed as tetragonal is so only on average. It has distorted with the cell's own period, and only 15% of the Hf and Zr that could have eight bonds keep them. An undistorted tetragonal phase would lie higher.", "r²SCAN+rVV10": 9.7, "r²SCAN": 1.4, "PBEsol": 4.6, "LDA": 12.6, "HSE06": -5.8}, {"member": "n = 2 (Zr28Y4O62)", "note": "Its own record lists a doubt. Of two searches for the stress-free polar phase, before any neutral vacancy was added, the less distorted cell was kept, which lay 15% of the way to another phase or variant. The other, at 28%, was 20 meV per formula unit lower in r²SCAN+rVV10. The cell that is listed as tetragonal is so only on average. It has distorted with the cell's own period, and only 14% of the Hf and Zr that could have eight bonds keep them. An undistorted tetragonal phase would lie higher.", "r²SCAN": -17.4, "PBEsol": -17.2, "LDA": -21.9, "HSE06": -18.4}]}, {"quantity": "the best-oriented polar phase's energy over that of the polar phase in the film's named orientation, in meV per formula unit", "methods_and_checks": ["DFT, from structures that the learned potential PET-MAD proposed. Each semilocal functional has its own relaxations, and any other method is a single point on those of r²SCAN+rVV10. A film is a bulk cell, strained from its own composition's stress-free polar phase. This phase takes its lowest orientation on that plane in r²SCAN+rVV10, while the polar one that it's set against isn't turned. The other methods mostly keep that orientation, which needn't be their lowest. The nearest checks against measurements follow, for r²SCAN+rVV10. The tetragonal phase's energy over the monoclinic's at 0 K, against the heats of that change in hot HfO2 and ZrO2: 28% too high on 2 values (mark 30%); the change is 98% off. This missed our marks. Whether the dopants with which one lab found a high remanent polarisation (Y, La, Sr, Ba, Nd, Sm and Er) favour polar over monoclinic HfO2, at 6.25%, more than those with a low one (Al, Ga, In, Mg, Co and Ni): 42 of 42 pairs go the right way. This met our marks. The order within either group wasn't tested. Which way HfO2's phases move with more Y, Sr, Ba, Mg or Ce, against experiment: 5 of 6 go the right way. This met our marks. The wrong one is Mg's."], "members": [{"member": "n = 0 (Zr32O64)", "r²SCAN+rVV10": -11.3, "r²SCAN": -11.4, "PBEsol": -10.3, "LDA": -9.6, "HSE06": -12.4, "RPA@r²SCAN": -14.8}, {"member": "n = 1 (Zr30Y2O63)", "r²SCAN+rVV10": -13.9, "r²SCAN": -13.8, "PBEsol": -12.9, "LDA": -12.7, "HSE06": -14.7}, {"member": "n = 2 (Zr28Y4O62)", "note": "Its own record lists a doubt. Of two searches for the stress-free polar phase, before any neutral vacancy was added, the less distorted cell was kept, which lay 15% of the way to another phase or variant. The other, at 28%, was 20 meV per formula unit lower in r²SCAN+rVV10.", "r²SCAN+rVV10": -16.4, "r²SCAN": -16.1, "PBEsol": -15.3, "LDA": -15.4, "HSE06": -16.7}], "agreement": {"margin": 2.0, "all methods": {"on_each_member's_sign": {"agree": 3, "disagree": 0}, "on_each_pair's_order": {"agree": 2, "disagree": 0, "too_close_to_tell": 1}}, "r²SCAN against r²SCAN+rVV10": {"on_each_member's_sign": {"agree": 3, "disagree": 0}, "on_each_pair's_order": {"agree": 3, "disagree": 0}, "mean_difference": 0.1, "mean_absolute_difference_as_percent_of_the_mean_size": 1.2, "mean_absolute_difference_in_changes_between_members_as_percent_of_their_mean_size": 7.8}, "PBEsol against r²SCAN+rVV10": {"on_each_member's_sign": {"agree": 3, "disagree": 0}, "on_each_pair's_order": {"agree": 3, "disagree": 0}, "mean_difference": 1.03, "mean_absolute_difference_as_percent_of_the_mean_size": 7.5, "mean_absolute_difference_in_changes_between_members_as_percent_of_their_mean_size": 2.0}, "LDA against r²SCAN+rVV10": {"on_each_member's_sign": {"agree": 3, "disagree": 0}, "on_each_pair's_order": {"agree": 3, "disagree": 0}, "mean_difference": 1.3, "mean_absolute_difference_as_percent_of_the_mean_size": 9.4, "mean_absolute_difference_in_changes_between_members_as_percent_of_their_mean_size": 13.7}, "HSE06 against r²SCAN+rVV10": {"on_each_member's_sign": {"agree": 3, "disagree": 0}, "on_each_pair's_order": {"agree": 2, "disagree": 0, "too_close_to_tell": 1}, "mean_difference": -0.733, "mean_absolute_difference_as_percent_of_the_mean_size": 5.3, "mean_absolute_difference_in_changes_between_members_as_percent_of_their_mean_size": 15.7}}}, {"quantity": "the polar phase's gap, in eV", "methods_and_checks": ["DFT, from structures that the learned potential PET-MAD proposed. Each semilocal functional has its own relaxations, and any other method is a single point on those of r²SCAN+rVV10. A film is a bulk cell, strained from its own composition's stress-free polar phase. The gap counts a defect's level. The nearest checks against measurements follow. The HSE06 gap, against a film of Hf0.5Zr0.5O2: 6% too high on 1 value (mark 10%). This met our marks."], "members": [{"member": "n = 0 (Zr32O64)", "r²SCAN+rVV10": 4.4, "r²SCAN": 4.44, "PBEsol": 3.88, "LDA": 3.87, "HSE06": 5.52, "G₀W₀@r²SCAN": 5.74}, {"member": "n = 1 (Zr30Y2O63)", "r²SCAN+rVV10": 3.72, "r²SCAN": 3.8, "PBEsol": 3.34, "LDA": 3.29, "HSE06": 4.82}, {"member": "n = 2 (Zr28Y4O62)", "note": "Its own record lists a doubt. Of two searches for the stress-free polar phase, before any neutral vacancy was added, the less distorted cell was kept, which lay 15% of the way to another phase or variant. The other, at 28%, was 20 meV per formula unit lower in r²SCAN+rVV10.", "r²SCAN+rVV10": 3.83, "r²SCAN": 3.9, "PBEsol": 3.43, "LDA": 3.38, "HSE06": 4.93}], "agreement": {"margin": 0.03, "all methods": {"on_each_member's_sign": {"agree": 3, "disagree": 0}, "on_each_pair's_order": {"agree": 3, "disagree": 0}}, "r²SCAN against r²SCAN+rVV10": {"on_each_member's_sign": {"agree": 3, "disagree": 0}, "on_each_pair's_order": {"agree": 3, "disagree": 0}, "mean_difference": 0.0633, "mean_absolute_difference_as_percent_of_the_mean_size": 1.6, "mean_absolute_difference_in_changes_between_members_as_percent_of_their_mean_size": 5.9}, "PBEsol against r²SCAN+rVV10": {"on_each_member's_sign": {"agree": 3, "disagree": 0}, "on_each_pair's_order": {"agree": 3, "disagree": 0}, "mean_difference": -0.433, "mean_absolute_difference_as_percent_of_the_mean_size": 10.9, "mean_absolute_difference_in_changes_between_members_as_percent_of_their_mean_size": 20.6}, "LDA against r²SCAN+rVV10": {"on_each_member's_sign": {"agree": 3, "disagree": 0}, "on_each_pair's_order": {"agree": 3, "disagree": 0}, "mean_difference": -0.47, "mean_absolute_difference_as_percent_of_the_mean_size": 11.8, "mean_absolute_difference_in_changes_between_members_as_percent_of_their_mean_size": 14.7}, "HSE06 against r²SCAN+rVV10": {"on_each_member's_sign": {"agree": 3, "disagree": 0}, "on_each_pair's_order": {"agree": 3, "disagree": 0}, "mean_difference": 1.11, "mean_absolute_difference_as_percent_of_the_mean_size": 27.8, "mean_absolute_difference_in_changes_between_members_as_percent_of_their_mean_size": 2.9}}}, {"quantity": "the barrier to uniform reversal by the tetragonal structure, in meV per formula unit", "methods_and_checks": ["DFT, from structures that the learned potential PET-MAD proposed. Each semilocal functional has its own relaxations, and any other method is a single point on those of r²SCAN+rVV10. A film is a bulk cell, strained from its own composition's stress-free polar phase. A barrier is its top over the starting state, so it leaves out the larger climb from any lower structure on the way. Barriers have no measured values. The nearest checks against measurements follow, for r²SCAN+rVV10. The steepest slope of a uniform reversal's energy against its polarisation, on the route where it's least, against the coercive fields along c of (111) HfO2 films with Ce, Y or Zr: 7.7 times as large on 5 values (mark 50%). This missed our marks. Films switch by nuclei and moving walls."], "members": [{"member": "n = 0 (Zr32O64)", "note": "Its own record lists a doubt. In r²SCAN the band by the tetragonal structure falls into another phase, and has its top between two forms of that, so its top (31.4 meV per formula unit) isn't counted as this route's barrier. In PBEsol the band by the tetragonal structure falls into another phase, and has its top between two forms of that, so its top (40.5 meV per formula unit) isn't counted as this route's barrier.", "r²SCAN+rVV10": 40.3, "LDA": 45.2, "HSE06": 41.1, "RPA@r²SCAN": 47.7}, {"member": "n = 1 (Zr30Y2O63)", "r²SCAN+rVV10": 32.9, "r²SCAN": 31.9, "PBEsol": 34.7, "LDA": 34.6, "HSE06": 34.0}, {"member": "n = 2 (Zr28Y4O62)", "note": "No value, as the reversed state relaxed to a structure nearer to the tetragonal phase."}], "agreement": {"margin": 2.0, "all methods": {"on_each_member's_sign": {"agree": 2, "disagree": 0}, "on_each_pair's_order": {"agree": 1, "disagree": 0}}, "LDA against r²SCAN+rVV10": {"on_each_member's_sign": {"agree": 2, "disagree": 0}, "on_each_pair's_order": {"agree": 1, "disagree": 0}, "mean_difference": 3.3, "mean_absolute_difference_as_percent_of_the_mean_size": 9.0, "mean_absolute_difference_in_changes_between_members_as_percent_of_their_mean_size": 43.2}, "HSE06 against r²SCAN+rVV10": {"on_each_member's_sign": {"agree": 2, "disagree": 0}, "on_each_pair's_order": {"agree": 1, "disagree": 0}, "mean_difference": 0.95, "mean_absolute_difference_as_percent_of_the_mean_size": 2.6, "mean_absolute_difference_in_changes_between_members_as_percent_of_their_mean_size": 4.1}}}, {"quantity": "the barrier to uniform reversal across the cation planes, in meV per formula unit", "methods_and_checks": ["DFT, from structures that the learned potential PET-MAD proposed. Each semilocal functional has its own relaxations, and any other method is a single point on those of r²SCAN+rVV10. A film is a bulk cell, strained from its own composition's stress-free polar phase. A barrier is its top over the starting state, so it leaves out the larger climb from any lower structure on the way. Barriers have no measured values. The nearest checks against measurements follow, for r²SCAN+rVV10. The steepest slope of a uniform reversal's energy against its polarisation, on the route where it's least, against the coercive fields along c of (111) HfO2 films with Ce, Y or Zr: 7.7 times as large on 5 values (mark 50%). This missed our marks. Films switch by nuclei and moving walls."], "members": [{"member": "n = 0 (Zr32O64)", "r²SCAN+rVV10": 137.0, "r²SCAN": 157.2, "PBEsol": 140.4, "LDA": 126.2, "HSE06": 180.5, "RPA@r²SCAN": 146.0}, {"member": "n = 1 (Zr30Y2O63)", "r²SCAN+rVV10": 140.0, "r²SCAN": 157.6, "PBEsol": 142.1, "LDA": 130.8, "HSE06": 179.3}, {"member": "n = 2 (Zr28Y4O62)", "note": "No value, as the reversed state relaxed to a structure nearer to the tetragonal phase."}], "agreement": {"margin": 2.0, "all methods": {"on_each_member's_sign": {"agree": 2, "disagree": 0}, "on_each_pair's_order": {"agree": 0, "disagree": 0, "too_close_to_tell": 1}}, "r²SCAN against r²SCAN+rVV10": {"on_each_member's_sign": {"agree": 2, "disagree": 0}, "on_each_pair's_order": {"agree": 0, "disagree": 0, "too_close_to_tell": 1}, "mean_difference": 18.9, "mean_absolute_difference_as_percent_of_the_mean_size": 13.6, "mean_absolute_difference_in_changes_between_members_as_percent_of_their_mean_size": 86.7}, "PBEsol against r²SCAN+rVV10": {"on_each_member's_sign": {"agree": 2, "disagree": 0}, "on_each_pair's_order": {"agree": 0, "disagree": 0, "too_close_to_tell": 1}, "mean_difference": 2.75, "mean_absolute_difference_as_percent_of_the_mean_size": 2.0, "mean_absolute_difference_in_changes_between_members_as_percent_of_their_mean_size": 43.3}, "LDA against r²SCAN+rVV10": {"on_each_member's_sign": {"agree": 2, "disagree": 0}, "on_each_pair's_order": {"agree": 1, "disagree": 0}, "mean_difference": -10.0, "mean_absolute_difference_as_percent_of_the_mean_size": 7.2, "mean_absolute_difference_in_changes_between_members_as_percent_of_their_mean_size": 53.3}, "HSE06 against r²SCAN+rVV10": {"on_each_member's_sign": {"agree": 2, "disagree": 0}, "on_each_pair's_order": {"agree": 0, "disagree": 0, "too_close_to_tell": 1}, "mean_difference": 41.4, "mean_absolute_difference_as_percent_of_the_mean_size": 29.9, "mean_absolute_difference_in_changes_between_members_as_percent_of_their_mean_size": 140.0}}}, {"quantity": "the barrier on the lowest free path found, in meV per formula unit", "methods_and_checks": ["DFT, from structures that the learned potential PET-MAD proposed. Each semilocal functional has its own relaxations, and any other method is a single point on those of r²SCAN+rVV10. A film is a bulk cell, strained from its own composition's stress-free polar phase. A barrier is its top over the starting state, so it leaves out the larger climb from any lower structure on the way. On a free path the rows of atoms needn't reverse in step, so its barrier depends on the cell's size. The main method is r²SCAN+rVV10. The other methods have only the saddle that is highest in the main one. Barriers have no measured values. The nearest checks against measurements follow, for r²SCAN+rVV10. The steepest slope of a uniform reversal's energy against its polarisation, on the route where it's least, against the coercive fields along c of (111) HfO2 films with Ce, Y or Zr: 7.7 times as large on 5 values (mark 50%). This missed our marks. Films switch by nuclei and moving walls."], "members": [{"member": "n = 0 (Zr32O64)", "note": "No value, for a reason that its own record gives."}, {"member": "n = 1 (Zr30Y2O63)", "note": "Its own record lists a doubt. In PET-MAD the free path passes through a structure 56 meV per formula unit below both polar states. The barrier that is given counts from the start, and the climb out of that structure is larger. The structure found as the free path's top lies no higher than an end of its path in HSE06 (1.1 meV per formula unit), so it's no top there, and isn't given as a barrier.", "r²SCAN+rVV10": 10.9, "r²SCAN": 5.9, "PBEsol": 9.3, "LDA": 15.8}, {"member": "n = 2 (Zr28Y4O62)", "note": "Not every route had a reversed state to search towards. Its own record lists a doubt. Of two searches for the stress-free polar phase, before any neutral vacancy was added, the less distorted cell was kept, which lay 15% of the way to another phase or variant. The other, at 28%, was 20 meV per formula unit lower in r²SCAN+rVV10.", "r²SCAN+rVV10": 15.4, "r²SCAN": 14.5, "PBEsol": 17.6, "LDA": 19.7, "HSE06": 14.5}], "agreement": {"margin": 2.0, "all methods": {"on_each_member's_sign": {"agree": 2, "disagree": 0}, "on_each_pair's_order": {"agree": 1, "disagree": 0}}, "r²SCAN against r²SCAN+rVV10": {"on_each_member's_sign": {"agree": 2, "disagree": 0}, "on_each_pair's_order": {"agree": 1, "disagree": 0}, "mean_difference": -2.95, "mean_absolute_difference_as_percent_of_the_mean_size": 22.4, "mean_absolute_difference_in_changes_between_members_as_percent_of_their_mean_size": 91.1}, "PBEsol against r²SCAN+rVV10": {"on_each_member's_sign": {"agree": 2, "disagree": 0}, "on_each_pair's_order": {"agree": 1, "disagree": 0}, "mean_difference": 0.3, "mean_absolute_difference_as_percent_of_the_mean_size": 14.4, "mean_absolute_difference_in_changes_between_members_as_percent_of_their_mean_size": 84.4}, "LDA against r²SCAN+rVV10": {"on_each_member's_sign": {"agree": 2, "disagree": 0}, "on_each_pair's_order": {"agree": 1, "disagree": 0}, "mean_difference": 4.6, "mean_absolute_difference_as_percent_of_the_mean_size": 35.0, "mean_absolute_difference_in_changes_between_members_as_percent_of_their_mean_size": 13.3}}}, {"quantity": "the polarisation that reverses by the tetragonal structure, in μC/cm²", "methods_and_checks": ["DFT, from structures that the learned potential PET-MAD proposed. Each semilocal functional has its own relaxations, and any other method is a single point on those of r²SCAN+rVV10. A film is a bulk cell, strained from its own composition's stress-free polar phase. The nearest checks against measurements follow, for r²SCAN+rVV10. The polarisation by the tetragonal route, against spontaneous ones inferred from Y-doped HfO2 films: 12% off on 3 values (mark 20%). This met our marks. That polarisation, against √3 times the remanent one of (111) HfO2 films with Ce, Y or Zr: 2.1 times as large on 5 values (mark 20%); the changes are 46% off; 2 of 2 go the right way. This missed our marks. A remanent value counts only the part of a film that is polar and switches."], "members": [{"member": "n = 0 (Zr32O64)", "r²SCAN+rVV10": 45.5, "r²SCAN": 42.7, "PBEsol": 46.5, "LDA": 50.2}, {"member": "n = 1 (Zr30Y2O63)", "r²SCAN+rVV10": 40.9, "r²SCAN": 38.2, "PBEsol": 42.1, "LDA": 45.4}, {"member": "n = 2 (Zr28Y4O62)", "note": "No value, as the reversed state relaxed to a structure nearer to the tetragonal phase."}], "agreement": {"margin": 0.3, "all methods": {"on_each_member's_sign": {"agree": 2, "disagree": 0}, "on_each_pair's_order": {"agree": 1, "disagree": 0}}, "r²SCAN against r²SCAN+rVV10": {"on_each_member's_sign": {"agree": 2, "disagree": 0}, "on_each_pair's_order": {"agree": 1, "disagree": 0}, "mean_difference": -2.75, "mean_absolute_difference_as_percent_of_the_mean_size": 6.4, "mean_absolute_difference_in_changes_between_members_as_percent_of_their_mean_size": 2.2}, "PBEsol against r²SCAN+rVV10": {"on_each_member's_sign": {"agree": 2, "disagree": 0}, "on_each_pair's_order": {"agree": 1, "disagree": 0}, "mean_difference": 1.1, "mean_absolute_difference_as_percent_of_the_mean_size": 2.5, "mean_absolute_difference_in_changes_between_members_as_percent_of_their_mean_size": 4.3}, "LDA against r²SCAN+rVV10": {"on_each_member's_sign": {"agree": 2, "disagree": 0}, "on_each_pair's_order": {"agree": 1, "disagree": 0}, "mean_difference": 4.6, "mean_absolute_difference_as_percent_of_the_mean_size": 10.6, "mean_absolute_difference_in_changes_between_members_as_percent_of_their_mean_size": 4.3}}}, {"quantity": "the polarisation that reverses across the cation planes, in μC/cm²", "methods_and_checks": ["DFT, from structures that the learned potential PET-MAD proposed. Each semilocal functional has its own relaxations, and any other method is a single point on those of r²SCAN+rVV10. A film is a bulk cell, strained from its own composition's stress-free polar phase. The nearest checks against measurements follow, for r²SCAN+rVV10. The polarisation by the tetragonal route, against spontaneous ones inferred from Y-doped HfO2 films: 12% off on 3 values (mark 20%). This met our marks. That polarisation, against √3 times the remanent one of (111) HfO2 films with Ce, Y or Zr: 2.1 times as large on 5 values (mark 20%); the changes are 46% off; 2 of 2 go the right way. This missed our marks. A remanent value counts only the part of a film that is polar and switches."], "members": [{"member": "n = 0 (Zr32O64)", "r²SCAN+rVV10": 70.0, "r²SCAN": 72.2, "PBEsol": 69.5, "LDA": 67.5}, {"member": "n = 1 (Zr30Y2O63)", "r²SCAN+rVV10": 69.3, "r²SCAN": 71.5, "PBEsol": 68.8, "LDA": 67.2}, {"member": "n = 2 (Zr28Y4O62)", "note": "No value, as the reversed state relaxed to a structure nearer to the tetragonal phase."}], "agreement": {"margin": 0.3, "all methods": {"on_each_member's_sign": {"agree": 2, "disagree": 0}, "on_each_pair's_order": {"agree": 0, "disagree": 0, "too_close_to_tell": 1}}, "r²SCAN against r²SCAN+rVV10": {"on_each_member's_sign": {"agree": 2, "disagree": 0}, "on_each_pair's_order": {"agree": 1, "disagree": 0}, "mean_difference": 2.2, "mean_absolute_difference_as_percent_of_the_mean_size": 3.2, "mean_absolute_difference_in_changes_between_members_as_percent_of_their_mean_size": 0.0}, "PBEsol against r²SCAN+rVV10": {"on_each_member's_sign": {"agree": 2, "disagree": 0}, "on_each_pair's_order": {"agree": 1, "disagree": 0}, "mean_difference": -0.5, "mean_absolute_difference_as_percent_of_the_mean_size": 0.7, "mean_absolute_difference_in_changes_between_members_as_percent_of_their_mean_size": 0.0}, "LDA against r²SCAN+rVV10": {"on_each_member's_sign": {"agree": 2, "disagree": 0}, "on_each_pair's_order": {"agree": 0, "disagree": 0, "too_close_to_tell": 1}, "mean_difference": -2.3, "mean_absolute_difference_as_percent_of_the_mean_size": 3.3, "mean_absolute_difference_in_changes_between_members_as_percent_of_their_mean_size": 57.1}}}]}